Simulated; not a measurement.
{"formula": "Te2SeO7", "space_group": "Pmn2_1", "property": "point defect", "of": {"defect": "Sn on Te's site"}, "method": {"name": "r²SCAN+rVV10 supercell at one k-point, searched from several starting structures in PBEsol, relaxed in VASP, given its energies by single points in our DFT code, corrected for its size, and set against HSE06's band edges", "program": "VASP 6.6.1 for the supercells' structures, with our DFT code for their energies, our DFT code for the band edges and the permittivity, and pydefect 0.10.1 for the correction", "known_error": "This sort of defect wasn't checked systematically, but donors' levels deeper than 0.1 eV were 0.4 eV from measured ones on average, and anion vacancies' 0.6 eV; formation energies were 0.5 eV off for Schottky and Frenkel pairs, nearly all in halides, and a like calculation of neutral oxygen vacancies was 0.8 eV off. All those tests but the oxygen vacancies' had VASP's energies for the supercells, and not our DFT code's. The cells weren't relaxed again in our DFT code, which would usually change the energies only slightly."}, "notes": ["Charges from 0 to −2 were calculated, in a supercell of 80 atoms whose images lie 11.3 Å apart. There, at one mean-value k-point, away from Γ, VASP relaxed eight defect structures with PBEsol, and then, with r²SCAN+rVV10, the best at each charge that the defect held. A relaxation stops, often at its first step in the second functional, once it is predicted to gain under 4 meV more in the first or 8 meV in the second, and that gain is counted. One that runs out of steps may have up to 50 meV left. The size correction (after Kumagai and Oba) uses a static permittivity of 12.2 to 15.3 by axis.", "The remaining notes are on the crystal's structure and ground state.", "The gap in r²SCAN+rVV10 is typically 20 to 30% too narrow, by our tests."], "caution": "Some of these results are doubtful; see the notes after them.", "structure": {"cell": {"a": 8.577, "b": 7.371, "c": 4.768}, "sites": [["Te", "4b", 0.2062, 0.1709, 0], ["Se", "2a", 0, 0.4595, 0.4315], ["O", "2a", 0, 0.103, 0.1293], ["O", "2a", 0, 0.3027, 0.6792], ["O", "2a", 0, 0.6649, 0.5561], ["O", "4b", 0.1588, 0.431, 0.2363], ["O", "4b", 0.2147, 0.9165, 0.8469]], "relaxed_in": "r²SCAN+rVV10", "starting_structure": "a calculated one from the Open Quantum Materials Database"}, "values": {"host_band_gap_eV": 4.55, "stable_charges": [0], "further_charges_may_be_stable": true, "transition_levels": [], "formation_energy_with_fermi_level_at_valence_band_top_eV": {"0": 1.04}, "formation_energy_with_fermi_level_in_mid_gap_eV": 1.04, "growth_for_these_energies": {"chemical_potentials_from_elements_at_0_K_eV": {"Sn": -4.76, "Te": -2.09}, "in_equilibrium_with": ["the phases into which the crystal would decompose, in its place", "solid TeO₃ from the Materials Project", "solid TeSeO₄ from the Materials Project", "solid Te₄O₉ from the Materials Project", "solid Sn(SeO₃)₂ from the Materials Project"]}}, "ground_state": {"method": "r²SCAN+rVV10", "program": "our DFT code", "energy_above_hull_meV_per_atom": 37, "magnetic_order": "none"}, "notes_on_the_results": {"notes": ["Aligned by the mean electrostatic potential, HSE06's valence-band top lies 0.55 eV below r²SCAN+rVV10's, and its conduction-band bottom 0.40 eV above r²SCAN+rVV10's, whose gap is 3.60 eV with the supercell's settings. These values leave out spin–orbit coupling, which narrows the ground state's gap by 0.04 eV. Unless it is said below, a deep level stays put while those edges move, so its depth changes by that edge's shift.", "The formation energies and levels are from single points in our DFT code with r²SCAN+rVV10, at the same k-point, on the structures that VASP relaxed: the perfect cell's and the defect's at charges of 0, −1 and −2, and also as the trapped hole distorts it. The elements' energies are our DFT code's too, as the chemical potentials are. The structures, the spins, the orbitals that decide which states count and the relaxation that follows a capture are VASP's. So are r²SCAN's own gap and band edges above.", "At a charge of −2, it has 5 O at 2.18 to 2.66 Å, where Te had 5 O at 1.90 to 2.53 Å. At a charge of −1, with one unpaired electron and 85% of the atoms' spin on two O and one Se, it has 6 O at 2.01 to 2.20 Å, where Te had 4 O at 1.90 to 2.26 Å, and one O atom has moved 1.1 Å towards the defect's site. At a charge of 0, it has 6 O at 2.00 to 2.18 Å, where Te had 4 O at 1.90 to 2.26 Å, and one O atom has moved 0.8 Å towards the defect's site.", "By these energies the crystal can't form from O₂ at 1000 K and 1 bar (−1.10 eV for O), so, of the growths that its competing phases allow, the one that needs the least of that gas is taken, whether or not it is the best. These energies put the crystal 37 meV per atom above its competing phases of other formulas, so it is taken as level with them, which narrows the chemical potentials' range or fixes them.", "The following capture's numbers are only for information, and aren't settled, since the energy of one of its two charges isn't. At a charge of −1 the defect can capture a hole from the valence-band top, which frees 2.79 eV. The atoms then move, by 5.4 amu^½ Å in mass-weighted distance, and give 2.24 eV to phonons, so the emission peaks at 0.55 eV. Of that relaxation, 0.25 eV is the correction for the cell's size, mostly for the ions' polarisation beyond it. The motion and its forces are only those within the cell. By the forces that set off that motion, the phonons' mean energy is 30 meV, and so the Huang–Rhys factor is 74. That makes the band 0.61 eV wide at half its height in the cold, and 0.84 eV at 300 K. The two states' parabolas cross 0.03 eV up, which is the classical barrier to capture without light. Any error in HSE06's gap passes into these energies.", "No run was made at a positive charge, since the search stops where PBEsol shows no level of the defect's own for more holes, so such a state isn't ruled out.", "At a charge of −1, but for the move of the conduction-band bottom to HSE06's, electrons are bound hardly more deeply than in the perfect crystal, if at all, and may lie on the host. So that charge isn't counted. Whether a charge more negative than 0 is stable isn't known, since that turns on an energy that this method can't give.", "These numbers aren't settled, and are only for information. With the Fermi level at the valence-band top, the formation energy came out at 3.83 eV at a charge of −1 and 7.23 eV at −2. Counted from the valence-band top, the runs put the level (0/−1) at 2.79 eV and the level (−1/−2) at 3.40 eV.", "Only the nearest neighbours are listed, so longer bonds may be left out. HSE06 often makes so wide a gap too narrow, by a few tenths of an eV or, in the widest, by over 2 eV, so levels may lie further from one edge or both than is given, and one just inside the true gap may be missed. The edges' error also passes into the formation energies of charged states, and of those with a shallow or localised carrier."]}, "run_times": {"this_property": ["Our DFT code, r²SCAN single point, 2 runs (20 atoms): 11 s (45 k-points) and 34 s (144 k-points) on 4 vCPUs (Intel Xeon).", "Our DFT code, r²SCAN single point with band energies, 2 runs (20 atoms, 45 k-points): 14 s (bands at 47 k-points) and 17 s (bands at 64 k-points) on 16 vCPUs (AMD EPYC).", "Our DFT code, r²SCAN single point with band energies, 2 runs (20 atoms): 16 s (72 k-points, bands at 4 k-points) and 23 s (45 k-points, bands at 10 k-points) on 4 vCPUs (AMD EPYC).", "Our DFT code, HSE06 single point with band energies (20 atoms, 24 k-points, bands at 4 k-points): 1.8 min on 16 vCPUs (AMD EPYC).", "Our DFT code, r²SCAN DFPT Γ-point phonons, permittivity and Born charges with their ground state (20 atoms, 45 k-points, further k-points of its own for the field's response): 56 s on 16 vCPUs (AMD EPYC).", "pydefect, finite-size charge corrections, 18 runs: 2 to 3 s each on 4 vCPUs, summing to 40 s.", "Our DFT code, r²SCAN+rVV10 single point, 5 runs (80 atoms, 1 k-point): from 21 s (charged cell) to 66 s (spin-polarised, charged cell) on 4 vCPUs (Intel Xeon), summing to 4.1 min.", "Our DFT code, r²SCAN+rVV10 single point with band energies, 2 runs (20 atoms, 72 k-points): 21 s (bands at 14 k-points) and 45 s (bands at 4 k-points) on 4 vCPUs (Intel Xeon).", "Its runs, timed or not, include those on the perfect crystal, and any on an element, but not those behind its hull of competing phases."]}}